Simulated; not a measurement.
{"formula": "InAlN2", "space_group": "I-42d", "property": "point defect", "of": {"defect": "Mg on In's site"}, "method": {"name": "DD-RSH-CAM supercell at one k-point, with the atoms held where r²SCAN left them after a search in PBEsol, and corrected for its size", "program": "VASP 6.6.1, with our DFT code for the band gap and the permittivities, and pydefect 0.10.1 for the correction", "known_error": "Four deep acceptors' levels were 0.4 to 1.2 eV deeper than measured."}, "notes": ["Charges from +1 to −1 were calculated, in a supercell of 80 atoms whose images lie 10.3 Å apart. There, at one mean-value k-point, away from Γ, VASP relaxed seven defect structures with PBEsol, and then, with r²SCAN, the best at each charge that the defect held. A relaxation stops, often at its first step in the second functional, once it is predicted to gain under 4 meV more in the first or 8 meV in the second, and that gain is counted. One that runs out of steps may have up to 50 meV left. The size correction (after Kumagai and Oba) uses a static permittivity of 10.1 to 10.4 by axis.", "Only the nearest neighbours are listed, so longer bonds may be left out.", "The remaining notes are on the crystal's structure and ground state.", "The gap in r²SCAN is typically 20 to 30% too narrow, by our tests."], "values": {"host_band_gap_eV": 2.9, "stable_charges": [0, -1], "further_charges_may_be_stable": true, "transition_levels": [{"charges": "0/-1", "above_valence_band_eV": 0.9, "below_conduction_band_eV": 2.0}]}, "structure": {"cell": {"a": 4.707, "c": 9.184}, "sites": [["In", "4a", 0, 0, 0], ["Al", "4b", 0, 0, 0.5], ["N", "8d", 0.2985, 0.25, 0.125]], "relaxed_in": "r²SCAN", "starting_structure": "a calculated one from the Alexandria database"}, "ground_state": {"method": "r²SCAN", "program": "our DFT code", "energy_above_hull_meV_per_atom": 35, "magnetic_order": "none"}, "notes_on_the_results": {"notes": ["VASP then ran DD-RSH-CAM on three of the defect's structures and on the perfect cell, with the atoms held. Those are the states that were stable in r²SCAN or might become so, and the hybrid hasn't tested any other charge. The valence-band top is the perfect cell's highest level, moved by r²SCAN's step from its k-point to the true top, and the gap of 2.9 eV is DD-RSH-CAM's by our DFT code. DD-RSH-CAM's share of exact exchange falls from 100% at short range to 18% at long range, which is the inverse of the crystal's electronic permittivity, and is half way between at 0.3 Å.", "As the Fermi level rises through the gap, the defect's charge goes from 0 to −1. (0/−1) lies 0.90 eV above the valence-band top and 2.00 eV below the conduction-band bottom. No positive state was found to be stable in the gap (but no starting structure put a second hole into the first one's distortion).", "Counting from the valence-band top, the study from r²SCAN's energies, in HSE06's gap of 2.5 eV, has (0/−1) at 0.59 eV. That puts (0/−1) 1.94 eV below HSE06's conduction-band bottom. That study's energy at a charge of 0 isn't plain r²SCAN's, whose self-interaction tends to spread a carrier. The trapped hole's energy is taken from its orbital, as calculated in the same structure without that carrier.", "At a charge of −1, it has 4 N at 2.11 Å, where In had 4 N at 2.16 Å. At a charge of 0, with one unpaired electron and 66% of the atoms' spin on one N, it has 4 N at 2.06 to 2.34 Å, where In had 4 N at 2.16 Å.", "With self-interaction taken out, the study in r²SCAN traps a hole 0.59 eV from the valence-band top, at a charge of 0. Methods can differ by half an eV or more on such a carrier, even on one structure.", "The remaining notes are on the crystal's structure and ground state.", "Another structure of this formula, one from the Materials Project in space group Pna2_1, lies 22 meV per atom below the crystal."]}, "run_times": {"this_property": ["Our DFT code, r²SCAN DFPT permittivity and Born charges with their ground state (8 atoms, 128 k-points, further k-points of its own for the field's response): 26 s on 4 vCPUs (AMD EPYC).", "Our DFT code, RPA@r²SCAN dielectric matrix at one q-point with its ground state (8 atoms, 9 k-points, 913 empty bands, 150 eV screening cutoff): 19 s on 16 vCPUs (AMD EPYC).", "Our DFT code, DD-RSH-CAM single point (8 atoms, 5×5×5 k-mesh): 19 s on 16 vCPUs (AMD EPYC).", "Our DFT code, r²SCAN single point (8 atoms, 5×5×5 k-mesh): 5 s on 4 vCPUs (AMD EPYC).", "Our DFT code, HSE06 single point (8 atoms, 5×5×5 k-mesh): 16 s on 16 vCPUs (AMD EPYC).", "Our DFT code, r²SCAN single point with band energies (8 atoms, 6×6×6 k-mesh, bands at 4 k-points): 7 s on 4 vCPUs (AMD EPYC).", "Our DFT code, r²SCAN DFPT Γ-point phonons, permittivity and Born charges with their ground state (8 atoms, 128 k-points, further k-points of its own for the field's response): 21 s on 16 vCPUs (AMD EPYC).", "pydefect, finite-size charge corrections, 11 runs: 2 to 3 s each on 4 vCPUs (AMD EPYC), summing to 23 s.", "Its runs, timed or not, include those on the perfect crystal, and the semilocal search for the defect's structures."]}}